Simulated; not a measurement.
{"kind": "the pinning of a ferroelectric domain wall by a point defect", "material": "AlN", "phase": "wurtzite (P6₃mc), whose non-polar parent has flat hexagonal layers. That phase is assumed, and needn't be the stable one, nor switch in practice", "condition": "on its own relaxed lattice", "wall": "180° wall on (11-20), the armchair inversion boundary", "defect": "Ti in place of Al, with a charge of +1", "site": "at (0.333, 0.667, 0) of the non-polar parent's cell", "method": "Plane-wave PAW DFT at 0 K, with no applied field and no zero-point energy, in our DFT code, whose builds are named with the runs below. The main method is r²SCAN+rVV10, on whose forces the structures were relaxed. The periodic cell has 240 sites and two walls, and is 23 Å long. Its vectors are held at the clean cell's, midway through a step. The defect repeats every 9.9 Å along the wall, one to 107 Å², and every energy is for that area. A uniform background balances its charge, with no correction. Its images make a charged sheet, whose field can attract a wall that is more polarisable than a domain. One wall was put at 6 places, 1.6 Å apart. At each, the defect began on its own site, wherever the switching had carried that, and its diffusion wasn't searched. Deep in a domain the defect lies 7.0 Å or more from either wall. Each time DFT relaxed it, the learned potential PET-MAD then relaxed 11 shaken copies, and DFT tried the lowest other forms that it found, and those from the wall's other places, if any. A wall's stated distance leaves out any slide or lean of under a fifth of a step. At its lowest place, the host's moves and any empty site count from a clean cell whose wall lies only about there, which can shift them by 0.1 Å or more. A climbing elastic band joins each place to the next. It began on the clean wall's path, and on another too where PET-MAD found a lower one from other orders of the moving rows. The wall was held flat, so that all the rows of atoms in one plane reverse together, and PET-MAD proposed the band's steps. A wall that moves row by row meets lower barriers. The values in r²SCAN, PBEsol, LDA and HSE06 are single points on the main method's structures, stretched to each one's own lattice, which tend to agree better than separate relaxations would. Our DFT code's energies are on a shifted 2×2×1 k-mesh, at a cutoff of 540 eV (510 in HSE06). Its search for lower electronic states was on for each of those points, which were closed shells, without spin.", "numerical_checks": "For 55 cases in AlN, GaN and ZnO, a cell of 1.5 or 2 times the area, with longer columns, changed 54 bindings by 0.012 eV on average (7% of their mean size, and 0.15 eV at most, though some under 0.04 eV rose by half or more), and one by 0.22 eV, or 46% (GaN's N vacancy with a charge of +3, which took another form in the wider cell). But the barrier through the defect, less the clean wall's, fell in 46 of the 47 that have one, on average by about 100% of its mean size, and in nine enough to change its sign. For three defects in PbTiO₃, at 2.25 times the area, those two changes were 27% and 87%. For six at HfO₂'s Pbca wall, at twice the area, they were 7% and 104%, and for a charged vacancy the second changed sign. At another of HfO₂'s (010) walls three bindings fell by 8 to 38%, most for a charged vacancy that had held the wall partway through a step. So barriers, and such bindings, hold only for the cell that is named. Other walls of fluorites, and the niobates, hadn't been compared so. In 16 cases VASP's bindings on the same structures differed by 4% on average. Three times as many shaken copies changed none of 15 defects in AlN, HfO₂ and PbTiO₃ by over 1 meV, but shakes can miss a lower form altogether. Only fluorites can have had such starts, and the method says if they did. ", "series": ["The 180° wall on (11-20), the armchair inversion boundary, in AlN, on its own relaxed lattice, with a defect at (0.333, 0.667, 0) of the non-polar parent's cell, in a supercell of 240 sites, changing the defect"], "lab_check": "No measured barrier or binding energy was found, nor any directly measured wall energy, so those are unchecked. The main method met five of six marks on walls' structure and gap, which were set beforehand. At GaN's (10-10) wall one domain's Ga layers lie 7.5 pm along c from the other's N layers, against a measured 8 ± 1 (7% less), and the wall expands by 4.7 pm, against 0 ± 4, which is the miss (1.7% of the planes' spacing; Labat et al., doi:10.1021/acsnano.5b03857). That plane is lower than (11-20), as is seen. The gap there is unchanged within 0.4%, where luminescence suggests a fall of 0.55% (arXiv:1607.04036). That met its mark only barely, so small changes of a gap shouldn't be trusted. In GaN with 31% Sc, the steps between facing columns are 2% larger for the metals, and 15% smaller for N, than those imaged in a film that its authors modelled at that share (arXiv:2312.08645).", "frame": "The wall lies in the xy plane, with the domain A above it and B below, and a step moves it upwards, so that B grows. From the non-polar parent, A's cations are shifted against its anions towards +x, and B's towards −x, and at a 90° wall both towards +z as well. A row is a line of atoms along x.", "meanings": "The binding energy is how far the lowest of the wall's places lies below the defect deep in the domain that it prefers. It's about zero or negative for a defect that repels the wall. The highest climb is the largest rise from any place to a later one as the wall passes, where steps beyond those calculated are taken to have the clean barrier.", "binding_energy_eV": {"r²SCAN+rVV10": 0.076, "r²SCAN": 0.073, "PBEsol": 0.094, "LDA": 0.096, "HSE06": 0.083}, "energy_deep_in_B_less_that_deep_in_A_eV": {"r²SCAN+rVV10": 0.0, "r²SCAN": 0.0, "PBEsol": 0.0, "LDA": 0.0, "HSE06": 0.0}, "clean_wall's_barrier_eV": {"r²SCAN+rVV10": 2.042, "r²SCAN": 2.048, "PBEsol": 1.873, "LDA": 1.946, "HSE06": 2.017}, "barrier_of_the_step_through_the_defect_upwards_and_downwards_eV": {"r²SCAN+rVV10": [1.805, 1.805], "r²SCAN": [1.809, 1.809], "PBEsol": [1.65, 1.65], "LDA": [1.715, 1.714], "HSE06": [1.775, 1.774]}, "highest_climb_to_pass_the_defect_upwards_and_downwards_eV": {"r²SCAN+rVV10": [2.126, 2.125], "r²SCAN": [2.129, 2.128], "PBEsol": [1.968, 1.968], "LDA": [2.045, 2.044], "HSE06": [2.103, 2.103]}, "agreement": "The methods agree on the sign of the defect's binding energy to the wall, and span 24% of the largest value. The methods agree on the sign of the barrier of the step through the defect, as the mean of its two directions, less the clean wall's, and span 8% of the largest value. The methods agree on the sign of the highest climb to pass the defect, in the harder direction, less the clean wall's barrier, and span 18% of the largest value.", "as_the_wall_passes": {"states": ["defect deep in A", "wall 3.9 Å below the defect", "top of band 1", "wall 2.3 Å below the defect", "top of band 2", "wall 0.8 Å below the defect", "top of band 3", "wall 0.8 Å above the defect", "top of band 4", "wall 2.3 Å above the defect", "top of band 5", "wall 3.9 Å above the defect", "defect deep in B"], "energies_eV": {"r²SCAN+rVV10": [0.0, 0.004, 2.049, -0.012, 2.013, -0.076, 1.729, -0.076, 2.008, -0.012, 2.05, 0.004, 0.0], "r²SCAN": [0.0, 0.004, 2.055, -0.012, 2.021, -0.073, 1.736, -0.073, 2.018, -0.012, 2.056, 0.004, 0.0], "PBEsol": [0.0, 0.005, 1.874, -0.019, 1.825, -0.094, 1.556, -0.094, 1.816, -0.019, 1.874, 0.005, 0.0], "LDA": [0.0, 0.005, 1.948, -0.019, 1.9, -0.096, 1.618, -0.096, 1.886, -0.018, 1.948, 0.005, 0.0], "HSE06": [0.0, 0.006, 2.02, -0.017, 1.977, -0.083, 1.692, -0.083, 1.978, -0.017, 2.02, 0.006, 0.0]}}, "in_r²SCAN+rVV10": {"clean_wall_energy_mJ_per_m2": 299, "single_domain": {"lattice_Å": {"a": 3.104, "c": 4.973}, "change_of_polarisation_as_the_wall_passes_by_Berry_phases_µC_per_cm2": 269.7}, "deep_in_A": {"Ti in place of Al": {"distances_to_the_nearest_counter_ions_Å": [1.91, 1.91, 1.91, 1.93, 3.01], "Bader_charge": 2.05}, "furthest_move_of_a_host_atom": "Al, by 0.05 Å"}, "deep_in_B": {"Ti in place of Al": {"distances_to_the_nearest_counter_ions_Å": [1.91, 1.91, 1.91, 1.93, 3.01], "Bader_charge": 2.05}, "furthest_move_of_a_host_atom": "Al, by 0.05 Å"}, "at_the_lowest_of_the_wall's_places": {"Ti in place of Al": {"distances_to_the_nearest_counter_ions_Å": [1.89, 1.91, 1.91, 1.95, 2.94], "Bader_charge": 2.05}, "furthest_move_of_a_host_atom": "Al, by 0.06 Å"}}, "from_the_last_filled_level_to_the_first_empty_one_on_the_k-mesh_deep_in_A_deep_in_B_and_at_the_lowest_place_eV": {"about": "The charged sheet bends the bands across this cell, which can narrow these by 1 eV or more, and in a squat cell its images can widen them. So they're neither the crystal's gap nor a lone defect's level.", "r²SCAN+rVV10": [3.34, 3.33, 3.2], "HSE06": [4.42, 4.41, 4.26], "with_the_walls_and_no_defect": {"r²SCAN+rVV10": 5.43, "HSE06": 6.19}}, "structure_in_r²SCAN+rVV10": {"about": "The atoms within 3.9 Å of the defect at the lowest of the wall's places, in Å from it.", "atoms": ["Ti 0.000 0.000 0.000", "N -0.511 1.819 0.006", "N -0.045 -0.937 -1.663", "N -0.527 -0.937 1.583", "N 1.945 -0.006 0.011", "Al 1.901 -0.944 -1.657", "N -2.944 -0.011 -0.001", "Al -2.463 1.786 0.008", "Al -2.443 -0.923 1.562", "Al 2.557 1.781 0.020", "Al 0.084 2.705 1.573", "Al 0.081 -0.004 3.141", "Al 2.569 -0.925 1.565", "Al 0.082 -2.739 1.554", "Al -0.622 -2.724 -1.645", "Al -0.628 2.724 -1.665", "Al -0.638 0.001 -3.202", "N -0.517 1.778 3.093", "N -0.031 1.775 -3.157", "Al -3.100 -0.939 -1.646", "N -0.511 -3.603 0.010", "N 1.967 2.677 1.546", "N 1.971 -0.015 3.095", "N 1.967 -2.700 1.544"]}, "run_times": ["r²SCAN+rVV10 relaxation of the unit cell in our DFT code, with starts or steps proposed by the learned potential PET-MAD, and its Berry phases (4 atoms): 26 s on 8 vCPUs (AMD EPYC).", "r²SCAN+rVV10 relaxations and elastic bands of a clean wall in our DFT code, with starts or steps proposed by the learned potential PET-MAD (60 atoms): 322 s on 8 vCPUs (AMD EPYC).", "r²SCAN+rVV10 single points in our DFT code, with a search for lower electronic states (60 atoms): 61 s on 8 vCPUs (AMD EPYC).", "r²SCAN+rVV10 relaxations and elastic bands of the clean wall in the defect's cell, in our DFT code, with starts or steps proposed by the learned potential PET-MAD (240 atoms): 3,493 s on 16 vCPUs (AMD EPYC).", "r²SCAN+rVV10 relaxations of the defect with the wall at one place, in our DFT code, with starts or steps proposed by the learned potential PET-MAD, 8 runs (240 atoms): 131 to 301 s each on 16 vCPUs (AMD EPYC, Intel Xeon, Intel Xeon 6975P-C, Intel Xeon Platinum 8488C).", "r²SCAN+rVV10 relaxations in our DFT code, where the defect's forms at the wall's places differed, from each other's: 16 s on 16 vCPUs (Intel Xeon).", "r²SCAN+rVV10 elastic bands of one step of the wall, in our DFT code, with starts or steps proposed by the learned potential PET-MAD, 5 runs (240 atoms): 961 to 2,085 s each on 16 vCPUs (Intel Xeon, Intel Xeon 6975P-C).", "r²SCAN+rVV10 single points in our DFT code, with a search for lower electronic states, 2 runs (240 atoms): 378 to 2,175 s each on 16 vCPUs (AMD EPYC, Intel Xeon).", "r²SCAN relaxation of the unit cell in our DFT code, with starts or steps proposed by the learned potential PET-MAD, and its Berry phases (4 atoms): 22 s on 8 vCPUs (AMD EPYC).", "r²SCAN single points in our DFT code, with a search for lower electronic states, 2 runs (240 atoms): 807 to 1,981 s each on 16 vCPUs (Intel Xeon).", "PBEsol relaxation of the unit cell in our DFT code, with starts or steps proposed by the learned potential PET-MAD, and its Berry phases (4 atoms): 20 s on 8 vCPUs (AMD EPYC).", "PBEsol single points in our DFT code, with a search for lower electronic states, 2 runs (240 atoms): 165 to 315 s each on 16 vCPUs (AMD EPYC).", "LDA relaxation of the unit cell in our DFT code, with starts or steps proposed by the learned potential PET-MAD, and its Berry phases (4 atoms): 17 s on 8 vCPUs (AMD EPYC).", "LDA single points in our DFT code, with a search for lower electronic states, 2 runs (240 atoms): 189 to 480 s each on 16 vCPUs (AMD EPYC, Intel Xeon).", "HSE06 relaxation of the unit cell in our DFT code, with starts or steps proposed by the learned potential PET-MAD (4 atoms): 19 s on 8 vCPUs (AMD EPYC).", "HSE06 single points in our DFT code, with a search for lower electronic states (240 atoms): 85 s on one H200.", "HSE06 single points in our DFT code, with a search for lower electronic states (240 atoms): 11,062 s on 16 vCPUs (Intel Xeon)."]}